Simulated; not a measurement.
{"formula": "KSrUBr6", "space_group": "P-31c", "property": "orbital make-up of the electronic states", "method": {"name": "r²SCAN+U (U = 1 eV on uranium), with Löwdin's projections of the states", "program": "dft", "known_error": "We haven't tested it with a U on an f shell, and without a U another choice of orbitals often changes a share by 10 to 60% of itself, and typically moves a centre by 0.1 eV, or by 0.3 for an early metal's d and 0.7 for a metal's p."}, "notes": ["The DFT code projects the states on free atoms' orbitals, made orthogonal by Löwdin's method, and our own script averages over energy, so counts and shares are approximate.", "A shell's centre is the mean energy of the middle 80% of its filled states, over all its element's atoms, and its marks are the means around their 10% and 90% points. Its count includes its share of the bonds, so a formally empty shell has one too.", "Energies are from the valence-band top, and states are counted down to −12 eV, or −17 for K 3p, U 6d and Br 4p. A shell may have gaps between its marks, so its centre is a mean and needn't be a level. Weight in a distant band can pull a mark far out, and the centre too.", "The U lowers the filled states of the shell that it acts on and raises the empty ones, so these figures depend on its size.", "In reality the 5f states of U are much changed by spin–orbit coupling and by correlation, which are left out, so their figures are only a rough guide.", "The shares of the highest filled and the lowest empty state are means over any states that are degenerate with them. Those within 0.3 eV can differ, since a flatter band nearby can outweigh that state.", "The rest of the states lies in shells that aren't named, such as most elements' outer s, or in no orbital, as between the atoms. Most metals' empty p shells aren't projected on, so their neighbours' counts and shares take in part of that weight.", "The empty d shell of Sr is projected on for the shares, and not for the counts.", "The d shells of Sr and U are wide enough to take in part of the neighbours' states, so their weight in the filled states can be too high.", "These states are calculated without spin–orbit coupling, which would split Br 4p.", "The remaining notes are on the crystal's structure and ground state.", "The ground state's moments on uranium are the spins alone, without the orbital moments that spin–orbit coupling brings. The real moments on uranium, and their order, may be quite different, or they may vanish.", "In our tests on UO₂, CeO₂ and CeF₃, the gap in r²SCAN+U was about 1 to 3 eV too narrow (against the measured gaps in Chen and Kaltsoyannis, J. Phys. Chem. C 126, 11426, 2022; Lukens et al., Chemical Science, 2023; and Itoh et al., Journal of Luminescence, 2009).", "With spin–orbit coupling a gap in r²SCAN+U is usually too narrow, so it needn't be nearer the real one than the gap without.", "r²SCAN+U can choose the wrong magnetic order, or give one to a crystal that really has none."], "caution": "The crystal's structure or ground state is in some doubt; see the notes after the results.", "values": {"filled_shells": {"K 3p": {"electrons_per_atom": 6.0, "centre_eV": -14.11, "lower_mark_eV": -14.2, "upper_mark_eV": -14.1}, "U 6d": {"electrons_per_atom": 1.7, "centre_eV": null, "lower_mark_eV": null, "upper_mark_eV": -3.2}, "U 5f": {"electrons_per_atom": 3.2, "centre_eV": -0.06, "lower_mark_eV": -1.7, "upper_mark_eV": 0.0}, "Br 4p": {"electrons_per_atom": 5.5, "centre_eV": -3.28, "lower_mark_eV": -4.1, "upper_mark_eV": -2.6}}, "shares_within_0.3_eV_of_the_valence_band_top_percent": {"U 5f": 95, "Br 4p": 4}, "shares_within_0.3_eV_of_the_conduction_band_bottom_percent": {"U 5f": 73, "U 6d": 14, "Br 4p": 5, "Sr 4d": 4, "the rest": 4}, "shares_of_the_highest_filled_state_percent": {"U 5f": 95, "Br 4p": 5}, "shares_of_the_lowest_empty_state_percent": {"U 5f": 47, "U 6d": 31, "Sr 4d": 12, "Br 4p": 5, "the rest": 5}, "other_spins_edge_below_the_valence_band_top_eV": 2.47, "other_spins_edge_above_the_conduction_band_bottom_eV": 0.4, "top_and_bottom_have_opposite_spins": false}, "structure": {"cell": {"a": 7.773, "c": 13.799}, "sites": [["K", "2b", 0, 0, 0], ["Sr", "2c", "1/3", "2/3", 0.25], ["U", "2d", "2/3", "1/3", 0.25], ["Br", "12i", 0.012, 0.3667, 0.6299]], "relaxed_in": "r²SCAN+U (U = 1 eV on uranium)", "starting_structure": "a calculated one from the Alexandria database"}, "ground_state": {"method": "r²SCAN+U", "program": "dft", "energy_above_hull_meV_per_atom": 30, "magnetic_order": "ferromagnetic", "kind_of_order_is_decided_in_this_method": false}, "notes_on_the_results": {"notes": ["Part of U 6d lies far down, among the s bands, which pull its lower mark down to −15.4 eV, and can pull its centre too, which comes out at −5.26 eV, so neither is given as a value.", "The highest energy at which K 3p holds most of the states is −14.08 eV, and the next band begins 9.60 eV above that.", "The remaining notes are on the crystal's structure and ground state.", "The magnetic order is undecided, since the lowest states are too close to rank with confidence. The spins lie 7.8 Å or more apart and hardly couple, so they would be paramagnetic at all but the lowest temperatures.", "The electrons with a U may settle in several states, and this is the lowest that a search found in this cell."]}, "run_times": {"this_property": ["r²SCAN+U single point with density of states, 2 runs (18 atoms, 48 k-points, 324-point k-mesh for the density of states, spin-polarised): 96 s to 1.7 min each on 16 vCPUs.", "Of these, the runs added for the analysis of the shells (methods run: r²SCAN+U) used 27 vCPU-minutes.", "Of these, the runs added for the analysis of the band edges (methods run: r²SCAN+U) used 26 vCPU-minutes.", "A calculation may also rest on runs that weren't added for it."]}}